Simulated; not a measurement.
{"formula": "Cu3Al", "space_group": "Pmmn", "property": "core-level shift in X-ray photoemission", "of": {"line": "Al 2p", "reference": "aluminium, in space group 225"}, "method": {"name": "r²SCAN without spin–orbit coupling, with a core electron lifted to the Fermi level on one atom in a supercell of 32 atoms, and the valence electrons relaxed (ΔSCF). Our own script subtracts the reference crystal's result", "program": "VASP 6.6.1", "known_error": "In our tests on 43 lines of metals it missed the measured shifts by 0.3 eV on average, and Pd's and Pt's in intermetallics were about 0.6 too high."}, "notes": ["A positive shift is a higher binding energy than the reference's. The initial-state part is from the level's depth in the ground state, and the screening part is positive where the hole is screened less well than in the reference. Satellites, vibrations and surfaces are left out.", "The level's depth is from the crystal's own cell, and the screening part from two runs of the supercell with the same settings, with the hole and without. There the hole's atom is a species of its own, and the others may have softer PAW files.", "The reference was calculated at its measured structure."], "structure": {"origin_choice": 2, "cell": {"a": 4.189, "b": 5.12, "c": 4.492}, "sites": [["Cu", "2a", 0.25, 0.25, 0.1663], ["Cu", "4e", 0.25, 0.0009, 0.6629], ["Al", "2b", 0.25, 0.75, 0.1635]], "relaxed_in": "r²SCAN", "starting_structure": "a calculated one from the Materials Project"}, "values": {"binding_energy_from_the_fermi_level_eV": 72.53, "binding_energy_shift_eV": -0.17, "initial_state_part_eV": -0.43, "screening_part_eV": 0.25, "counted_from": "the Fermi level", "reference_counted_from": "the Fermi level"}, "ground_state": {"method": "r²SCAN", "program": "our DFT code", "energy_above_hull_meV_per_atom": 0, "magnetic_order": "none"}, "run_times": {"this_property": ["VASP, r²SCAN ground state with its core levels, 2 runs: 12 s (1 atom, 23×23×23 k-mesh) and 2.8 min (8 atoms, 896 k-points) on 16 vCPUs (AMD EPYC).", "VASP, r²SCAN ΔSCF core-level binding energy from a ground state and a core-hole run, 2 runs (4×4×4 k-mesh): 77 s (27 atoms) and 6.4 min (32 atoms) on 16 vCPUs.", "Together these used 2.8 vCPU-hours.", "Its runs, timed or not, include those on its reference."]}}